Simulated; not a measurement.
{"formula": "Na6PbO5", "space_group": "I4mm", "property": "effective masses", "method": {"name": "r²SCAN without spin–orbit coupling or phonons, as the bare bands' conductivity masses, averaged over each edge's carriers at 300 K", "program": "The DFT code and BoltzTraP2 26.3.1", "known_error": "We have no test on bands as narrow as its holes', whose masses depend strongly on the functional, and whose real carriers often hop as small polarons, while in our tests the electrons' masses of 12 semiconductors were 8% off HSE06's."}, "notes": ["A carrier's mass is the harmonic mean over directions.", "The distance to the next band is the least at one k-point, among the states within 0.1 eV of the edge.", "Coordinates of k are in the reciprocal axes of the conventional cell.", "The remaining notes are on the crystal's structure and ground state.", "The gap in r²SCAN is typically 20 to 30% too narrow, by our tests."], "caution": "Some of these results are doubtful; see the notes after them.", "structure": {"cell": {"a": 7.71, "c": 5.522}, "sites": [["Na", "4b", 0, 0.5, 0], ["Na", "8c", 0.1986, 0.1986, 0.098], ["Pb", "2a", 0, 0, 0.6578], ["O", "2a", 0, 0, 0.2748], ["O", "8d", 0.2725, 0, 0.7603]], "relaxed_in": "r²SCAN", "starting_structure": "a calculated one from the Materials Project"}, "values": {"electron_mass_mₑ": 0.39, "electron_masses_by_direction_mₑ": {"in the ab plane": 0.38, "along c": 0.39}, "electron_density_of_states_mass_mₑ": 0.37, "effective_density_of_conduction_states_at_300_K_per_cm3": 5.8e+18, "conduction_bottom_at": "Γ", "distance_to_the_next_conduction_band_eV": 3.56, "hole_mass_mₑ": 4.0, "hole_masses_by_direction_mₑ": {"in the ab plane": 3.0, "along c": 12}, "hole_density_of_states_mass_mₑ": 4.7, "effective_density_of_valence_states_at_300_K_per_cm3": 2.6e+20, "valence_top_at": "Γ", "distance_to_the_next_valence_band_eV": 0.09}, "ground_state": {"method": "r²SCAN", "program": "dft", "energy_above_hull_meV_per_atom": 0, "magnetic_order": "none"}, "notes_on_the_results": {"notes": ["HSE06 puts the valence top at zone-boundary point k = (0.5, 0.5, 0), so the holes' masses may differ from these."]}, "run_times": {"this_property": ["r²SCAN single point with band energies, 3 runs (12 atoms, 4×4×4 k-mesh): from 10 s (bands at 23 k-points) to 13 s (bands at 39 k-points) on 4 vCPUs (AMD EPYC), summing to 36 s.", "r²SCAN single point with band energies, 3 runs (12 atoms, 4×4×4 k-mesh): from 11 s (bands at 146 k-points) to 18 s (bands at 320 k-points) on 16 vCPUs (AMD EPYC), summing to 41 s.", "BoltzTraP2, band interpolation and Boltzmann transport (12 atoms, 6 bands, 226 irreducible k-points): 10 s on 4 vCPUs (AMD EPYC).", "Together these used 14 vCPU-minutes."]}}